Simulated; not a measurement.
{"formula": "LiTcF6", "space_group": "Fm-3m", "property": "magnetic ground state among collinear orders", "method": {"name": "r²SCAN", "program": "dft", "known_error": "On insulators without a U in our tests, it told rightly whether a magnet has a net moment or is an antiferromagnet in 124 of 135, missed measured ordered moments by 0.4 μB on average, and gave an order to 9 of 22 that really have none. Its competing phases and elements may have used any of our builds. Put on one zero, their energies agreed within 0.13 meV per atom in nine of ten, but about one magnetic run in fifty ended in another state."}, "notes": ["The moments are spins alone, and a site's is that within a sphere whose radius is about 0.4 of its atom's shortest bond. That holds only a third to three quarters of a 4d or 5d ion's spin."], "caution": "Some of these results are doubtful; see the notes after them.", "structure": {"cell": {"a": 7.755}, "sites": [["Li", "4a", 0, 0, 0], ["Tc", "4b", 0.5, 0.5, 0.5], ["F", "24e", 0.2585, 0, 0]], "relaxed_in": "r²SCAN", "starting_structure": "a calculated one from the Open Quantum Materials Database"}, "values": {"magnetic_order": "ferromagnetic", "kind_of_order_is_decided_in_this_method": false, "net_moment_μB_per_formula_unit": 2.0, "magnetisation_T": 0.2, "site_moments_μB": {"Tc": 1.1, "F": 0.05}, "list_of_orders_from_another_structure_or_filling": [{"order": "parallel spins", "energy_meV_per_magnetic_atom": 0}, {"order": "spins opposed in 2/3 of the Tc–Tc pairs at 5.46 Å and 1/3 at 5.51 Å", "energy_meV_per_magnetic_atom": 1.2}, {"order": "spins opposed in 2/3 of the Tc–Tc pairs at 5.46 Å and 2/3 at 5.51 Å", "energy_meV_per_magnetic_atom": 2.2}, {"order": "spins opposed in none of the Tc–Tc pairs at 5.46 Å and all at 5.51 Å", "energy_meV_per_magnetic_atom": 3.4}]}, "ground_state": {"method": "r²SCAN", "program": "dft", "energy_above_hull_meV_per_atom": 14}, "notes_on_the_results": {"notes": ["By their coarse meshes of k-points, the list's energies can be several meV off.", "The runs in the list of orders had another structure, spin state or filling of the orbitals than the ground state, so their energies don't measure the coupling of its spins.", "The crystal lies 14 meV per atom above another structure of this formula, one built by analogy with a form of LiRuF₆, in space group R-3.", "The magnetic order is undecided, since the lowest states are too close to rank with confidence. One of them has opposed spins and no net moment, and the values are for another.", "This is the lowest state found from 12 collinear starts. The list's distances and energies, per Tc, are from rougher runs with fewer k-points, on one structure close to the final one. With the two compared states relaxed and with the full k-points, the best other state lies 1.2 meV per Tc higher.", "Parallel spins gain 45 meV per Tc on leaving the crystal's symmetry, under which the electrons share a degenerate level's orbitals equally. That comes from filling some of those orbitals rather than others, together with the distortion, and mostly from the filling if the atoms hardly move.", "A distortion to a lower symmetry strains the crystal by up to 1.0% and shifts atoms by up to 0.01 Å, which is averaged out in the structure that is given.", "Without a U, the gap in r²SCAN of a compound with moments on an open d shell can be several times too narrow."]}}